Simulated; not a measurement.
{"formula": "CuCr2S4", "space_group": "Fd-3m", "property": "plasma frequency and Fermi velocity", "method": {"name": "r²SCAN", "program": "The DFT code and BoltzTraP2 26.3.1", "known_error": "In our tests on 28 metals, its plasma frequencies missed the measured ones by 13% in the median and were mostly too high, most of all in the magnets Fe and FeSn, at 1.7 and 2.6 times the measured."}, "notes": ["BoltzTraP2 interpolated the bands from 84 irreducible k-points. The sums over the Fermi surface are at 300 K, without spin–orbit coupling. The plasma frequency is Drude's, unscreened. All electrons are taken to have one mean free path λ, which isn't calculated. Correlations that make electrons heavier are left out.", "These are the figures of the magnetic order that is given, and can change much with that order.", "The remaining notes are on the crystal's structure and ground state.", "Without a U, r²SCAN can turn an insulating sulfide or selenide with moments into a metal, as r²SCAN did GaV₄S₈ in our tests, though most such metals had no gap in HSE06 either.", "r²SCAN can give a metal moments that are too large, or that the real one lacks, and can choose the wrong order."], "values": {"plasma_frequency_eV": 1.69, "rms_fermi_velocity_1e5_m_per_s": 2.51, "resistivity_times_mean_free_path_1e-16_ohm_m2": 47.6, "spin_polarisation_of_current_percent": 37}, "structure": {"origin_choice": 2, "cell": {"a": 9.836}, "sites": [["Cu", "8a", 0.125, 0.125, 0.125], ["Cr", "16d", 0.5, 0.5, 0.5], ["S", "32e", 0.2573, 0.2573, 0.2573]], "relaxed_in": "r²SCAN", "starting_structure": "a measured one from the Crystallography Open Database"}, "ground_state": {"method": "r²SCAN", "program": "dft", "energy_above_hull_meV_per_atom": 0, "magnetic_order": "ferromagnetic"}, "notes_on_the_results": {"notes": ["The mean plasma frequency is 1.40 eV for the majority spin and 0.95 eV for the minority spin, which add in squares. In these sums the two spins have 0.24 and 0.06 states per eV and atom, with root-mean-square velocities of 2.30 and 3.26 × 10⁵ m/s. With one relaxation time, the current's spin polarisation is 37%, in favour of the majority spin."]}, "run_times": {"this_property": ["r²SCAN single point with band energies, 5 runs (14 atoms, 7×7×7 k-mesh, spin-polarised): from 13 s (bands at 20 k-points) to 38 s (bands at 320 k-points) on 16 vCPUs (AMD EPYC), summing to 1.9 min.", "BoltzTraP2, band interpolation and Boltzmann transport, 3 runs (14 atoms, 9 bands): from 3 s (20 irreducible k-points) to 4 s (84 irreducible k-points) on 4 vCPUs (Intel Xeon), summing to 10 s.", "Together these used 30 vCPU-minutes."]}}